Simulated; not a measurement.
{"formula": "KSbPo2", "space_group": "C2/c", "property": "refractive index and optical absorption", "method": {"name": "r²SCAN with spin–orbit coupling, by independent particles, with the shift that would give HSE06's gap without the coupling, and without excitons, local fields or phonons", "program": "dft", "known_error": "In our tests it missed 15 measured gaps of compounds of Tl, Pb or Bi by 0.4 eV on average, mostly too low, and eight refractive indices were 4% too high."}, "notes": ["Each transition is smeared by 0.1 eV, which limits how well an onset is placed.", "The remaining notes are on the crystal's structure and ground state.", "Nearly all the compounds of Po from which the hull is built are copies of like elements' compounds, so a missing competing phase is likelier than usual.", "The ground state's two gaps alone don't show whether spin–orbit coupling has inverted the bands.", "Without spin–orbit coupling, the gap in r²SCAN+rVV10 of a compound of Pb, Bi or Po can be far wider than the real one, as it is in PbTe and Bi₂Te₃.", "With spin–orbit coupling a gap in r²SCAN+rVV10 is usually too narrow, unless the bands are inverted, so it needn't be nearer the real one than the gap without."], "structure": {"cell": {"a": 9.066, "b": 10.508, "c": 7.928, "beta": 120.45}, "sites": [["K", "4e", 0, 0.1643, 0.25], ["Sb", "4e", 0, 0.579, 0.25], ["Po", "8f", 0.239, 0.4113, 0.2167]], "relaxed_in": "r²SCAN+rVV10", "starting_structure": "a guess, made by putting other elements into another crystal's structure, with its cell estimated from like compounds, by learned potentials and a fit to DFT's volumes"}, "values": {"refractive_index_at_long_wavelengths": 3.72, "electronic_permittivity": 13.9, "refractive_index_at_589_nm": 3.04, "refractive_index_at_589_nm_by_polarisation": {"at 16° from c": 3.33, "along b": 2.83, "at 14° from a": 3.49}, "birefringence_at_long_wavelengths": 1.451, "birefringence_at_589_nm": 0.655, "abbe_number": null, "onset_of_direct_absorption_at_1_per_μm_eV": 0.75, "onset_above_band_gap_eV": 0.18, "onset_of_direct_absorption_at_10_per_μm_eV": 1.2, "direct_absorption_at_589_nm_per_μm": 47, "efficiency_of_an_ideal_solar_cell_0.5_μm_thick_by_direct_absorption_percent": 16.1}, "ground_state": {"method": "r²SCAN+rVV10", "program": "dft", "energy_above_hull_meV_per_atom": 48, "magnetic_order": "none"}, "notes_on_the_results": {"notes": ["Every transition is moved up by 0.25 eV, which without the coupling would make the least direct gap 0.98 eV, as in HSE06. The coupling narrows r²SCAN's least direct gap by 0.26 eV, to 0.47 eV, which the shift makes 0.71 eV. It narrows r²SCAN's band gap by 0.33 eV, and the same change turns the 0.90 eV in HSE06 into 0.57 eV.", "Some polarisation reaches 1 per μm at 0.71 eV, and at 0.95 eV all of them do, a spread of 0.24 eV. The first polarisation lies at 26° from c and the last at 56° from a, 90° apart.", "Up to 8 eV, the mean ε₂, smoothed by 0.1 eV, has a peak of 17 at 1.6 eV.", "Light of 589 nm lies above the direct gap, so the index there is the real part of a complex one, which we haven't tested and which can change fast with the wavelength. The mean index doesn't rise from 656 nm to 486, where it is 3.35 and 2.67, so it has no Abbe number.", "Sunlight (AM1.5G) offers 63.6 mA/cm² above the band gap of 0.57 eV, of which a film 500 nm thick on a mirror, with no reflection at its front, absorbs 57.5 by direct transitions. With only the radiative loss of a perfect absorber with that gap, a film's efficiency would be 16.1%.", "Without the coupling, by the same functional and shift, absorption would reach 1 per μm at 1.00 eV, which is 0.10 eV above its band gap of 0.90 eV; the spread between polarisations would be 0.38 eV; at 589 nm the absorption would be 45 per μm and the index 4.41; a film's efficiency would be 26.9%.", "The remaining notes are on the crystal's structure and ground state.", "Another structure of this formula, one built by analogy with a form of NaSbTe₂, in space group R-3m, lies 21 meV per atom below the crystal."]}, "run_times": {"this_property": ["r²SCAN single point, 2 runs (8 atoms): 15 s (36 k-points) and 38 s (120 k-points) on 4 vCPUs (Intel Xeon).", "r²SCAN single point with band energies (8 atoms, 80 k-points, bands at 130 k-points): 23 s on 16 vCPUs (Intel Xeon).", "r²SCAN single point with band energies, 2 runs (8 atoms, 80 k-points): 29 s (bands at 11 k-points) and 45 s (bands at 49 k-points) on 4 vCPUs (Intel Xeon).", "HSE06 single point with band energies (8 atoms, 48 k-points, bands at 7 k-points): 73 s on 16 vCPUs (Intel Xeon).", "r²SCAN+SOC single point with band energies (8 atoms, 48 k-points, with a search for the band edges over many further k-points): 11 min on 16 vCPUs (Intel Xeon).", "r²SCAN+SOC ground state and band symmetries (8 atoms, 4×4×4 k-mesh): 94 s on 16 vCPUs (Intel Xeon).", "r²SCAN+SOC single point with independent-particle optics (8 atoms, 5×5×5 k-mesh, 10×10×10 k-mesh for the optics, 110 empty bands): 87 min on 16 vCPUs (Intel Xeon).", "r²SCAN single point with independent-particle optics (8 atoms, 5×5×5 k-mesh, 10×10×10 k-mesh for the optics, 55 empty bands): 5.3 min on 16 vCPUs (Intel Xeon).", "r²SCAN single point with independent-particle optics (8 atoms, 96 k-points, 55 empty bands, k·p interpolation between the k-points): 15 min on 4 vCPUs (Intel Xeon).", "Together these used 29 vCPU-hours."]}}